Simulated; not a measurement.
{"film": "amorphous In–Zn oxide (In:Zn = 1:3)", "defect": "one added H", "method": "Plane-wave PAW DFT in VASP 6.6.1, with the potentials In_d, Ga_d_GW, Zn, O and H, at 450 eV, in a periodic amorphous cell of about 72 metal atoms, made self-consistent at the one k-point (¼, ¼, ¼). Each run begins with a rough one in PBEsol, which in a charged cell gives a BRMIX warning, as it starts from neutral atoms. Every run is a single point at a structure that r²SCAN relaxed in our DFT code, in a cell that a learned potential had quenched. A defect's structure is a minimum from a search about one site. It needn't be the lowest there, nor its charge the stable one. The cell has one defect for about 100 O, and a uniform background cancels any charge. Its O are matched to the perfect film's by the least movement, which also names any vacant site, and a distance from the defect is from the nearest of that site and its H. r²SCAN and LAK are meta-GGAs, and HSE06 is a screened hybrid. A shift is a core electron's binding energy, as XPS sees it, less its element's mean in the perfect cell. An initial-state shift has no hole, and is that of the depth of r²SCAN's 1s level, for the metals too. A shift with the hole comes from the cost in total energy of taking an electron from one atom's O 1s, In 3d, Ga 2p or Zn 2p shell and out of the cell, while the valence electrons relax, without spin, and the atoms and the other core electrons are held. That cost less the 1s level's depth is set against its mean over eight O, or two atoms of that metal, drawn at random from the perfect cell, and the difference is added to the initial-state shift. A defect's cell is aligned with the perfect one on the levels of the half of the atoms that lie furthest from the defect. The atoms described are any hydroxyl's O, the nearest metal to any H on metal and, where electrons are trapped, the nearby metal or pair of metals whose spheres gain most s electrons in r²SCAN. Beside an H, those must also match the metals that hold the electrons in our DFT code. If that leaves no O or no metal, the most changed one is added, which is that within 4 Å whose 1s level the defect moves most, up or down. In, Ga and Zn count as bonded to O within 2.65, 2.35 and 2.5 Å, and to H within 2.45, 2.2 and 2.25, and H to O within 1.3.", "film's_making": "The film is modelled by 7 cubic, periodic and stoichiometric cells of 153 atoms, with no surface and no hydrogen of their own. A learned potential cooled each from a melt, at 30 K/ps from 1,900 to 700 K, at no pressure. Most compositions were cooled more slowly, but those like this one then tend to crystallise. 3 more of this film's cells were dropped for beginning to crystallise. r²SCAN relaxed the cells to zero pressure, though a cube keeps a shear stress of about 1 GPa, and aged them: it put a vacancy (neutral, and +2) or a proton at each O, or a hydride beside each metal atom, relaxed, undid that and relaxed again, and kept any form that was over 0.04 eV lower with no O–O or metal–metal bond. A wider search can still find lower ones. A sputtered or ALD film isn't made so, and its structure may differ.", "known_errors": "An initial-state shift can have the wrong sign beside a defect: in our first 450 or so defects, r²SCAN's hole added 0.4 to 1.0 eV at a hydroxyl, and took 0.3 to 1.0 eV from a metal with trapped electrons, 0.2 ± 0.1 from a hydride's metal and 0.1 ± 0.2 from an O beside a vacancy. Beside a charged defect that was alone, with no free carriers, the shifts would be roughly 0.2 eV higher for each positive charge and lower for each negative one, which can be 100% of them, and that isn't added. The few drawn atoms leave the zero of the shifts with a hole unsure by about 0.04 eV, or 8% of a shift of 0.5 eV. In five defects' cells, a cutoff of 600 eV or four k-points moved r²SCAN's shifts by at most 0.01 eV, or 2% of their mean size. Between gases, such shifts were within about 5% of those of PySCF with all electrons, though each metal had only two or three gases. No larger cell was tried, and no second code has repeated a film.", "lab_check": "Against hydroxyls' measured O 1s shifts in eight crystalline hydroxides and oxyhydroxides, r²SCAN's were 14% (0.16 eV) off on average, mostly too small, which passes our bar of 25%. LAK's and HSE06's were 12% off. In amorphous InGaZnO₄, ZnGa₂O₄ and ZnAl₂O₄, seven separations of O 1s from a metal's line, less the same in that metal's own oxide, were 92% (0.23 eV) off in r²SCAN, which misses that bar, though the sources themselves scatter by 0.1 to 0.3 eV. The shifts of metal–metal bonds in GaSe and InSe had the right sign and were 33% too small, but are too few for a test. No shift at a vacancy or a hydride was checked.", "series": "XPS shifts: added H atoms in amorphous In–Zn oxide (In:Zn = 1:3)", "cell": {"name": "cell 1, site 89", "atoms_with_no_defect": "In18 Zn54 O81", "side_Å": 12.35, "film's_density_g/cm³": 6.03}, "charge": "−1", "hydrogen_is": "H on metal", "atoms_within_4_Å_of_the_defect_or_described_below,_by_their_numbers_in_this_cell,_xyz_in_Å": "H 153: 0.00 0.00 0.00; Zn 67: -1.25 -1.05 0.07; Zn 63: 1.31 -0.73 1.01; Zn 30: -1.05 1.46 -0.34; O 121: -0.67 1.46 1.83; Zn 39: 1.67 0.43 -1.76; O 99: 0.53 1.95 -1.42; O 89: 0.35 -2.37 0.65; O 92: 2.64 0.14 -0.06; O 145: -2.13 0.33 -1.55; O 78: 0.95 -1.32 -2.36; O 73: -2.17 -1.22 1.80; Zn 49: 0.95 1.42 2.88; O 143: 1.79 -0.40 2.86; O 126: -2.30 -2.34 -0.91; In 9: 0.41 -3.15 -1.27; Zn 32: -1.91 0.37 2.98; O 76: -2.07 3.17 -0.01; Zn 24: -0.01 -0.63 -3.92; Zn 25: 3.47 1.69 0.99", "about_this_form": ["This form came from a search for H on metal, which usually isn't the lowest at this charge: in r²SCAN a hydroxyl beside a metal–metal bond is often lower."], "atoms": [{"line": "O 1s of atom 145", "is": "the most changed O within 4 Å", "neighbours_(and_how_many_O_each_metal_has)": "Zn at 1.95 Å (4 O), Zn at 1.98 Å (4 O), In at 2.19 Å (6 O), Zn at 2.30 Å (4 O)", "from_the_defect_Å": 2.65, "in_the_perfect_film": "Zn at 1.94 Å (4 O), Zn at 1.98 Å (4 O), Zn at 2.01 Å (4 O), In at 2.40 Å (6 O)", "moved_from_there_Å": 0.24, "initial-state_shift_in_r²SCAN_eV": -0.6, "of_which_the_change_from_the_perfect_film_eV": -0.6, "shift_with_the_hole_eV": {"r²SCAN": -0.73, "LAK": -0.73, "HSE06": -0.76}}, {"line": "Zn 2p of atom 67", "is": "the nearest metal to an H on metal", "neighbours": "O at 1.93, 1.96, 2.16 and 2.30 Å; H at 1.63 Å; nearest metal Zn at 2.55 Å", "from_the_defect_Å": 1.63, "in_the_perfect_film": "O at 1.94, 1.96, 1.98 and 2.03 Å; nearest metal Zn at 2.62 Å", "moved_from_there_Å": 0.19, "initial-state_shift_in_r²SCAN_eV": 0.43, "of_which_the_change_from_the_perfect_film_eV": 0.15, "shift_with_the_hole_eV": {"r²SCAN": 0.04, "LAK": -0.03, "HSE06": 0.01}}], "other_atoms_within_4_Å": {"columns": "the atom (and its neighbours), its distance from the defect in Å, its initial-state shift in r²SCAN, and the change in that from the perfect film, in eV", "rows": ["Zn 63 (3 O and 1 H, was 4 O) 1.80 0.55 0.21", "Zn 30 (4 O and 1 H, was 4 O) 1.83 0.25 -0.10", "O 121 (InZn3, was Zn4) 2.44 0.10 -0.56", "Zn 39 (4 O) 2.46 -0.22 0.02", "O 99 (InZn3) 2.47 -0.14 -0.19", "O 89 (InZn3) 2.49 0.01 -0.45", "O 92 (Zn4) 2.64 0.08 -0.02", "O 78 (InZn3) 2.87 0.14 0.00", "O 73 (InZn3) 3.07 -0.10 -0.03", "Zn 49 (4 O) 3.35 0.02 -0.18", "O 143 (InZn3) 3.40 0.33 0.14", "O 126 (In2Zn2) 3.41 -0.16 -0.05", "In 9 (5 O) 3.42 -0.03 -0.12", "Zn 32 (4 O) 3.56 0.11 -0.19", "O 76 (InZn3) 3.79 0.20 -0.26", "Zn 24 (4 O) 3.97 0.19 0.03", "Zn 25 (4 O) 3.98 0.13 0.03"]}, "initial-state_shifts_in_r²SCAN_of_the_cell's_81_O": {"mean_change_from_the_perfect_film_of_the_10_within_4_Å_eV": -0.2, "greatest_eV": {"here": 0.5, "at_the_same_sites_in_the_perfect_film": 0.66}, "number_over_+0.8_eV": {"here": 0, "at_the_same_sites_in_the_perfect_film": 0}}, "rough_addition_to_the_shifts_beside_the_defect_if_it_were_alone,_with_no_background_or_free_carriers,_as_a_point_charge_in_the_film's_calculated_static_permittivity_eV": -0.2, "mean_seconds_for_one_hole_on_16_vCPUs,_with_the_last_two_starting_from_r²SCAN's_orbitals": {"the start in PBEsol": 194, "r²SCAN": 330, "LAK": 570, "HSE06": 2140}, "run_times": ["r²SCAN ground state, with core levels and field gradients, in VASP, 2 runs (153 to 154 atoms): 464 s each on 16 vCPUs (AMD EPYC).", "single points with a core hole in r²SCAN, then LAK, then HSE06, in VASP, 2 runs (154 atoms): 3,042 to 3,427 s each on 16 vCPUs (AMD EPYC).", "LAK ground state, with core levels and field gradients, in VASP (154 atoms): 590 s on 16 vCPUs (AMD EPYC).", "HSE06 ground state, with core levels and field gradients, in VASP (154 atoms): 2,421 s on 16 vCPUs (AMD EPYC)."]}